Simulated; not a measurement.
{"formula": "BaPdF4", "space_group": "I4/mcm", "property": "surface energy and band edges", "of": {"face": "(0 0 1)", "termination": "half a plane of Pd, with 2 F at 1.39 Å beneath it as cut"}, "method": {"name": "r²SCAN on a slab, with HSE06 for the band edges that are marked so", "program": "dft", "known_error": "In our tests on ten faces, ionisation energies were on average 0.4 eV off in HSE06 and 0.8 in r²SCAN, and up to 1.1 and 1.7 too low (MgO), and seven faces' affinities 0.3 and 0.4 eV off on average, and up to 0.9 and 1.2; the surface energy is untested."}, "notes": ["The cut leaves half of one plane on each side, and a face that ends in a whole plane can have very different values.", "The cut breaks 10.5 Pd–F (1.98 Å) bonds per nm², for the two new faces together.", "The slab is bare and stoichiometric. A learned potential (PET-OMat) chose its cut and starting positions, from which r²SCAN relaxed it, with its middle held. A reconstruction may have been missed.", "The remaining notes are on the crystal's structure and ground state.", "In our tests on compounds of Rh, Ir, Pd, Pt or Au with oxygen or a halogen, the gap in r²SCAN was typically 30 to 50% narrower than HSE06's, which may itself be too wide."], "caution": "Some of these results are doubtful; see the notes after them.", "values": {"surface_energy_J_per_m2": 0.29, "ionisation_energy_eV": 7.18, "electron_affinity_eV": 5.28, "ionisation_energy_hse06_eV": 8.33, "electron_affinity_hse06_eV": 4.55, "gap_at_face_eV": 1.89, "tensile_surface_stress_averaged_over_directions_N_per_m": -0.7, "outer_atoms_move_out_from_slab_middle_A": {"Pd": -1.1}}, "structure": {"cell": {"a": 6.181, "c": 10.881}, "sites": [["Ba", "4a", 0, 0, 0.25], ["Pd", "4d", 0, 0.5, 0], ["F", "16l", 0.1611, 0.6611, 0.128]], "relaxed_in": "r²SCAN", "starting_structure": "a calculated one from the Materials Project", "slab": {"atoms": 36, "thickness_A": 16.3, "surface_cell": {"a": 6.18, "b": 6.18, "gamma": 90.0}}}, "ground_state": {"method": "r²SCAN", "program": "dft", "energy_above_hull_meV_per_atom": 0, "magnetic_order": "none"}, "notes_on_the_results": {"notes": ["Relaxing forms new Pd–F bonds of 1.98 Å in place of severed ones.", "It moves Pd atoms by up to 1.1 Å, so the values are of a face that has rearranged, and may no longer end as it was cut."]}, "run_times": {"this_property": ["The learned potential PET-OMat, first guess at the structure, which DFT may not use (12 atoms): 11 s on 4 vCPUs (AMD EPYC).", "The learned potential PET-OMat, screening and relaxations of candidate slabs, 3 runs (at most 128 atoms): from 1.7 min (1 face) to 12 min (12 faces) on 16 vCPUs (AMD EPYC), summing to 16 min.", "r²SCAN relaxation in a fixed cell, 8 runs (cell with vacuum): from 14 s (24 atoms, 9 k-points, 4 steps) to 80 s (72 atoms, 12 k-points, 6 steps) on 16 vCPUs (AMD EPYC), summing to 5.7 min.", "r²SCAN single point, 9 runs: from 11 s (12 atoms, 64 k-points) to 53 s (48 atoms, 4 k-points, cell with vacuum) on 4 vCPUs (AMD EPYC), summing to 4.7 min.", "r²SCAN single point, 7 runs (cell with vacuum): from 15 s (48 atoms, 6 k-points) to 53 s (72 atoms, 20 k-points) on 16 vCPUs (AMD EPYC), summing to 3.5 min.", "r²SCAN single point with band energies, 4 runs (cell with vacuum): from 28 s (36 atoms, 16 k-points, bands at 10 k-points) to 79 s (72 atoms, 20 k-points, bands at 16 k-points) on 16 vCPUs (AMD EPYC), summing to 4.0 min.", "r²SCAN single point with band energies, 2 runs (12 atoms, bands at 1 k-point): 8 s (32 k-points) and 12 s (75 k-points) on 4 vCPUs (AMD EPYC).", "HSE06 single point with band energies (12 atoms, 75 k-points, bands at 3 k-points): 25 s on 16 vCPUs (AMD EPYC).", "HSE06 single point, 4 runs (cell with vacuum): from 2.0 min (24 atoms, 4 k-points) to 39 min (48 atoms, 6 k-points) on 16 vCPUs (AMD EPYC), summing to 90 min.", "Together these used 32 vCPU-hours.", "These runs were for 4 cuts of its faces together."]}}